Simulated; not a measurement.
{"formula": "Li3In2(PO4)3", "space_group": "R-3", "property": "refractive index and optical absorption", "method": {"name": "r²SCAN by independent particles, moved to HSE06's gap, without excitons, local fields, phonons or spin–orbit coupling", "program": "dft", "known_error": "In our tests on 54 crystals with direct gaps over 1.2 eV, it missed the refractive index measured below the gap by 3% on average, while Abbe numbers were about a quarter too high, and absorption near the edge was often only half the measured."}, "notes": ["The remaining notes are on the crystal's structure and ground state.", "The gap in r²SCAN is typically 20 to 30% too narrow, by our tests."], "structure": {"cell": {"a": 8.535, "c": 23.322}, "sites": [["Li", "18f", 0.0193, 0.3781, 0.2137], ["In", "6c", 0, 0, 0.1544], ["In", "6c", 0, 0, 0.3539], ["P", "18f", 0.0007, 0.7033, 0.2489], ["O", "18f", 0.0051, 0.7988, 0.3033], ["O", "18f", 0.0652, 0.8388, 0.5878], ["O", "18f", 0.0783, 0.5684, 0.8654], ["O", "18f", 0.0931, 0.5645, 0.563]], "relaxed_in": "r²SCAN", "starting_structure": "a calculated one from the Materials Project"}, "values": {"refractive_index_at_long_wavelengths": 1.61, "electronic_permittivity": 2.58, "refractive_index_at_589_nm": 1.62, "refractive_index_at_589_nm_by_polarisation": {"across c": 1.62, "along c": 1.61}, "birefringence_at_long_wavelengths": 0.008, "birefringence_at_589_nm": 0.009, "abbe_number": 68, "onset_of_direct_absorption_at_1_per_μm_eV": 6.75, "onset_above_band_gap_eV": 0.82, "onset_of_direct_absorption_at_10_per_μm_eV": 7.29, "direct_absorption_at_589_nm_per_μm": 0, "efficiency_of_an_ideal_solar_cell_0.5_μm_thick_by_direct_absorption_percent": 0.0}, "ground_state": {"method": "r²SCAN", "program": "dft", "energy_above_hull_meV_per_atom": 8, "magnetic_order": "none"}, "notes_on_the_results": {"notes": ["Every transition is moved up by 1.17 eV, which makes the least direct gap 5.96 eV, as in HSE06. The band gap in HSE06 is 5.92 eV, and without phonons nothing is absorbed between the two.", "The transition across r²SCAN's least direct gap, at Γ, is forbidden or nearly so: its Kane energy 2|p|²/m is under 0.01 eV. The first transition at that point whose mean Kane energy is 1 eV or more lies 1.42 eV higher.", "Direct absorption that is under 1 per μm, but can still matter in a thick piece, begins at the least direct gap of 5.96 eV.", "The polarisations' onsets lie close together: their spread, from where one reaches 1 per μm to where all do, is 0.06 eV.", "Up to 13 eV, the mean ε₂, smoothed, has peaks of 1.5 at 7.9 eV, 1.4 at 8.4 eV and 3.1 at 12.6 eV.", "The onsets share the error of HSE06's gap. In our tests on crystals other than halides to which it gave 4 to 6 eV, HSE06 missed 14 measured band gaps by 0.4 eV on average, nearly always too narrow, and 28 edges of absorption by as much, either way."]}, "run_times": {"this_property": ["HSE06 single point with band energies (40 atoms, 16 k-points, bands at 3 k-points): 40 s on 16 vCPUs (AMD EPYC).", "r²SCAN single point with independent-particle optics, 2 runs (40 atoms, 50 k-points): 19 s (1 k-point for the optics, 71 empty bands) and 3.2 min (110 empty bands) on 16 vCPUs (AMD EPYC).", "Together these used 68 vCPU-minutes."]}}